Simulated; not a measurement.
{"property": "adsorption energy", "adsorbate": "CoCp2", "adsorbate_name": "bis(cyclopentadienyl)cobalt", "adsorbate_formula": "C10H10Co", "surface": "bare RuAl(110)", "series": ["Adsorption of compounds of Co on bare RuAl(110), changing the ligands", "Adsorption of the compounds MCp2 on bare RuAl(110), changing the central atom M", "Adsorption of CoCp2 on bare silicides and aluminides, changing the compound"], "definition": "The energy of the slab with one adsorbate, less those of the relaxed clean slab and the free adsorbate, so that a negative one means binding. It has no zero-point, thermal or spin–orbit term.", "method": "Plane-wave PAW DFT, with a dipole correction and Gaussian smearing of 0.2 eV, extrapolated to none. r²SCAN+rVV10 relaxed the slabs at a cutoff of 570 eV with a shifted 2×2 mesh, and their energies are single points with a Γ-centred 3×3 mesh. rev-vdW-DF2 and vdW-DF2 each relaxed the lowest structure and its references again, with no search of its own (so a looser form may be lower in it) and with the slab scaled to its own lattice, at 510 eV (570 for vdW-DF2). The free adsorbate is in a box, at Γ with 0.01 eV of smearing, relaxed from a conformer that the learned potential OrbMol chose. The DFT code's cutoffs are the middle of a smooth edge, and its single points have its search for lower electronic states. Its runs with the adsorbate are spin-polarised, with a free moment.", "slab": "The slab was cut from the bulk crystal, with 4 atomic layers. The lowest 2 are held at the bulk's places. Its cell has 32 Ru and 32 Al, and one adsorbate on one side, which is 1.00 per nm².", "search": "The learned potential PET-MAD with D3 and another learned potential proposed poses from 240 starts and 48 further moves. DFT took a few steps in 16 trials, and went on to relax 4. The search was for the whole molecule, and didn't look for its reactions, whose products may lie much lower. A further search with PET-MAD, from 80 more starts, let the molecule's ligands slip on its metal, and DFT's trials include its best whole poses. Starts were put in contact, so a barrier may lie between the gas and a structure here.", "known_errors": "Against 16 measured energies of NH₃ and small organic molecules on Cu, Ag, Au and Pt, r²SCAN+rVV10 failed our check. It missed them by 0.22 eV on average (31% of their mean), always binding too strongly, and changes between like cases by 0.22 eV (42%). The other methods' errors in the energies were 11% in rev-vdW-DF2, 34% in vdW-DF2 and 55% in RPBE (4 cases). None of those adsorbates had Co. Against the RPA on its own structures, on Cu, Ru, Mo and TiN, r²SCAN+rVV10 bound molecules more strongly by 0.42 eV on average (44%, in 38 cases), and atoms and radicals by 0.45 eV (12%, in 17). rev-vdW-DF2 did so by 21% and 13%. In 70 random cases, two searches that were at least as thorough as this one differed by over 0.05 eV in five (by up to 1.2 eV, or about 50%), and in a sixth only one of them found a minimum with the molecule whole. So a lower structure is missed in a few per cent or more. In 25 cases, 1.3 to 2 times the area moved the energy by 0.02 eV on average (1%), and 0.19 at most. On ten metallic faces two more held layers moved CO's and O's energies by 0.06 eV on average (2%), and by 0.13 at most.", "notes": ["A ligand has slipped or loosened, so that 5 of the molecule's 10 Co–C bonds are still near a normal length.", "Relaxed again without the adsorbate, the slab ended magnetic, and 0.08 eV below its first state in r²SCAN+rVV10, and the energies count from that lower one."], "doubts": ["Some of these results are doubtful; see the notes after them."], "adsorption_energy_eV": {"r²SCAN+rVV10": -2.53, "rev-vdW-DF2": -2.52, "vdW-DF2": -1.01}, "agreement": "The 3 functionals agree on the sign. They span 1.52 eV, or 60% of r²SCAN+rVV10's value.", "lower_product_from_another_start": {"about": "So in r²SCAN+rVV10 the whole adsorbate is at best metastable. The barrier to this wasn't calculated and may be high, and other products may lie lower.", "binding": "It is split into C10H8Co (bonded to the surface's Ru) and 2 × H (bonded to the surface's Ru). Within the adsorbate 2 C–H bonds opened.", "energy_from_the_same_zero_eV": {"r²SCAN+rVV10": -3.46, "rev-vdW-DF2": -3.27, "vdW-DF2": -1.25}}, "in_r²SCAN+rVV10": {"geometry": {"about": "A bond here is a distance within 0.4 Å of the sum of two covalent radii, or 0.3 Å with H.", "binding": "1 of its C is bonded to 2 Ru of the surface; its Co is bonded to 2 Al and 2 Ru of the surface; 4 of its C are each bonded to 1 Ru of the surface; 1 of its H is bonded to 1 Ru of the surface; 1 of its C is bonded to 1 Al and 1 Ru of the surface. Within the adsorbate 4 Co–C bonds opened.", "bonds_to_the_surface": {"adsorbate C (which had bonds to 2 C, 1 H and 1 Co) to surface Ru": {"ang": [2.13, 2.17, 2.19, 2.23, 2.27, 2.3, 2.53], "bond_index_ICOBI": [0.42, 0.46, 0.41, 0.44, 0.37, 0.34, 0.13]}, "adsorbate Co (which had bonds to 10 C) to surface Ru": {"ang": [2.66, 2.68], "bond_index_ICOBI": [0.28, 0.26]}, "adsorbate Co (which had bonds to 10 C) to surface Al": {"ang": [2.42, 2.49], "bond_index_ICOBI": [0.34, 0.23]}, "adsorbate H (which had bonds to 1 C) to surface Ru": {"ang": [1.79], "bond_index_ICOBI": [0.17]}, "adsorbate C (which had bonds to 2 C, 1 H and 1 Co) to surface Al": {"ang": [2.31], "bond_index_ICOBI": [0.27]}}, "height_of_its_lowest_Co_over_the_outermost_Al_and_Ru_ang": 1.85, "its_most_changed_bonds_free_and_adsorbed_ang": {"Co–C": [[2.091, 3.909], [2.11, 3.427], [2.066, 3.146], [2.054, 2.651]], "C–H": [[1.078, 1.217], [1.078, 1.089], [1.078, 1.089], [1.08, 1.088]], "C–C": [[1.405, 1.502], [1.414, 1.488], [1.424, 1.479], [1.414, 1.469]]}, "largest_move_in_the_slab_but_for_H_ang": {"Ru": 0.24}, "shortest_distance_to_its_periodic_images_ang": 2.25}, "parts_of_the_energy_eV": {"straining_the_slab": 0.62, "straining_the_adsorbate": 5.54, "between_its_periodic_images_without_the_slab": -0.03, "joining_the_two_in_those_shapes": -8.66}, "rVV10's_term_within_the_whole_eV": -1.0, "bader_charges_e": {"net_on_the_adsorbate's_atoms": -1.45, "at_its_closest_bonds_before_and_after": {"adsorbate H (which had bonds to 1 C)": [0.04, 0.0], "adsorbate Co (which had bonds to 10 C)": [0.79, 0.02], "surface Ru": [-1.82, -1.62], "adsorbate C (which had bonds to 2 C, 1 H and 1 Co)": [-0.1, -0.26]}}, "dipole_of_the_free_adsorbate_debye": 0.04, "work_function_clean_and_covered_eV": [4.83, 3.73], "d_band_centre_of_the_clean_site_from_the_fermi_level_eV": {"Ru": -0.92}, "moments_muB": {"free_adsorbate": 1.0, "clean_slab": -0.1, "slab_with_the_adsorbate": 2.54, "of_which_on_the_adsorbate_by_hirshfeld": 1.02, "largest_on_an_atom_of_the_slab": {"Ru": -0.38}}, "other_relaxed_structures": [{"binding": "2 of its C are each bonded to 2 Ru of the surface; 2 of its C are each bonded to 1 Ru of the surface; 2 of its H are each bonded to 1 Ru of the surface; its Co is bonded to 2 Al and 2 Ru of the surface. Within the adsorbate 4 Co–C bonds opened.", "closest_bonds": ["adsorbate C (which had bonds to 2 C, 1 H and 1 Co) to surface Ru, 2.10 Å", "adsorbate C (which had bonds to 2 C, 1 H and 1 Co) to surface Ru, 2.10 Å"], "energy_from_the_same_zero_eV": -2.15}, {"binding": "3 of its C are each bonded to 1 Ru of the surface.", "closest_bonds": ["adsorbate C (which had bonds to 2 C, 1 H and 1 Co) to surface Ru, 2.32 Å", "adsorbate C (which had bonds to 2 C, 1 H and 1 Co) to surface Ru, 2.38 Å"], "moment_muB": 0.82, "energy_from_the_same_zero_eV": -1.43}], "structure": {"about": "In Å, from the slab's nearest atom, with z along the outward normal.", "cell_ang": [[11.907, 0.0, 0.0], [-5.954, 8.42, 0.0], [0.0, 0.0, 27.0]], "adsorbate": ["Co 3.03 2.08 1.79", "C 4.35 3.21 2.71", "C 3.29 4.19 2.41", "C 3.93 5.39 1.89", "C 5.41 5.18 1.93", "C 5.64 3.79 2.24", "H 4.42 2.77 3.71", "H 2.39 4.29 3.00", "H 3.52 6.35 2.18", "H 6.05 5.97 2.32", "H 6.55 3.47 2.71", "C 2.30 -0.44 2.17", "C 3.03 0.39 3.12", "C 2.22 1.47 3.53", "C 1.13 1.55 2.62", "C 1.09 0.33 1.80", "H 2.26 -1.51 2.32", "H 3.95 0.07 3.60", "H 2.40 2.15 4.35", "H 0.31 2.25 2.66", "H 0.03 -0.27 1.77"], "nearest_atoms_of_the_slab": ["Ru 0.00 0.00 0.00", "Ru 2.98 -0.02 0.15", "Ru 6.05 4.18 0.08", "Ru 2.99 4.20 0.16", "Al 4.50 6.28 -0.16", "Al 4.53 2.09 -0.12", "Al 1.45 2.15 -0.13", "Al 1.49 -2.13 -0.20", "Al 1.49 6.32 -0.11", "Ru 3.00 8.43 -0.09", "Al 7.41 2.00 -0.08", "Al 4.40 -2.16 -0.10", "Al -1.48 2.11 -0.11", "Ru -0.04 4.24 -0.08", "Ru 8.89 4.15 -0.13"]}}, "as_the_other_functionals_relaxed_it": {"rev-vdW-DF2": {"lattice_longer_by_percent": 0.5, "binding": "Its Co is bonded to 2 Al and 2 Ru of the surface; 5 of its C are each bonded to 1 Ru of the surface; 1 of its C is bonded to 1 Al and 1 Ru of the surface; 1 of its H is bonded to 1 Ru of the surface. Within the adsorbate 4 Co–C bonds opened.", "bond_from_its_Co_to_Al_ang": 2.39}, "vdW-DF2": {"lattice_longer_by_percent": 2.7, "binding": "Its Co is bonded to 2 Al and 2 Ru of the surface; 4 of its C are each bonded to 1 Ru of the surface. Within the adsorbate 6 Co–C bonds opened.", "bond_from_its_Co_to_Al_ang": 2.44}}, "orbital_levels_from_the_vacuum_eV": {"about": "An empty level within 1.2 eV of the vacuum is left out.", "r²SCAN+rVV10": {"free_adsorbate": {"highest_filled": -3.04, "lowest_empty": -2.17}}}, "notes_on_the_results": {"doubts": ["It counts as whole, but has 5 Co–C bonds stretched by over 18%, and so has gone part of the way to a reaction."]}, "runs_below": "They are those on the slab with its adsorbate, and any that ran out of memory. The references' had like inputs, and are left out with their warnings. The first steps were stopped after six on purpose, which the DFT code can call a failure.", "run_times": ["relaxations with a learned potential, and not DFT (85 atoms): 29 s on one shared H100.", "search for poses with the learned potential PET-MAD-S 1.6.0 and D3, 2 runs (85 atoms): 710 to 845 s each on 16 vCPUs (AMD EPYC, Intel Xeon).", "r²SCAN+rVV10 first steps from several poses in the DFT code, 5 runs (85 atoms): 961 to 3,023 s each on 8 vCPUs (AMD EPYC, Intel Xeon).", "r²SCAN+rVV10 relaxation, 4 runs (85 atoms): 523 to 1,705 s each on 8 vCPUs (AMD EPYC, Intel Xeon).", "r²SCAN+rVV10 single point, 4 runs (85 atoms): 767 to 4,162 s each on 16 vCPUs (AMD EPYC, Intel Xeon).", "rev-vdW-DF2 relaxation, 2 runs (85 atoms): 128 to 383 s each on 8 vCPUs (AMD EPYC).", "rev-vdW-DF2 single point, 2 runs (85 atoms): 85 to 86 s each on 8 vCPUs (AMD EPYC).", "vdW-DF2 relaxation, 2 runs (85 atoms): 363 to 2,073 s each on 8 vCPUs (AMD EPYC, Intel Xeon).", "vdW-DF2 single point (85 atoms): 383 s on 16 vCPUs (Intel Xeon).", "vdW-DF2 single point (85 atoms): 145 s on 8 vCPUs (AMD EPYC)."]}